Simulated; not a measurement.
{"formula": "Al2O3", "space_group": "R-3c", "property": "point defect", "of": {"defect": "Mn on Al's site"}, "method": {"name": "r²SCAN supercell at one k-point, searched from several starting structures in PBEsol, relaxed in VASP, given its energies by single points in our DFT code, corrected for its size, and set against HSE06's band edges, with VASP's changes of energy in a larger supercell of 190 atoms", "program": "VASP 6.6.1 for the supercells' structures, with our DFT code for their energies, our DFT code for the band edges and the permittivity, and pydefect 0.10.1 for the correction", "known_error": "Twenty-nine levels of Ti to Cu, nearly all in tetrahedral semiconductors, were 0.2 eV from measured ones on average, but both in gaps of over 3.5 eV were 0.8 too high; formation energies were 0.5 eV off for Schottky and Frenkel pairs, nearly all in halides, and a like calculation of neutral oxygen vacancies was 0.8 eV off; those tests had no larger supercell. This method failed a later check on 3d metals on a host atom's site, though it would have passed without the cases in Ge. It missed 8 of 35 measured levels, and we allowed at most a fifth. With each missed one put at a band edge, it was off by 19% of the gap on average, and a guess of mid-gap by 23%. That leaves out 10 more, which it hadn't been run for. Of the 19 in hosts other than Ge it missed 1, and was off by 10%, against that guess's 24%. All those tests but the oxygen vacancies' had VASP's energies for the supercells, and not our DFT code's. The cells weren't relaxed again in our DFT code, which would usually change the energies only slightly. A capture's relaxation and emission peak are more sensitive to that."}, "notes": ["Charges from +4 to −2 were calculated, in a supercell of 80 atoms whose images lie 9.5 Å apart. There, at one mean-value k-point, away from Γ, VASP relaxed 44 defect structures with PBEsol, and then, with r²SCAN, the best at each charge that the defect held. A relaxation stops, often at its first step in the second functional, once it is predicted to gain under 4 meV more in the first or 8 meV in the second, and that gain is counted. One that runs out of steps may have up to 50 meV left. The size correction (after Kumagai and Oba) uses a static permittivity of 9.3 to 11.3 by axis.", "The remaining notes are on the crystal's structure and ground state.", "The gap in r²SCAN is typically 20 to 30% too narrow, by our tests."], "caution": "Some of these results are doubtful; see the notes after them.", "values": {"host_band_gap_eV": 8.09, "stable_charges": [1, 0, -1], "further_charges_may_be_stable": true, "transition_levels": [{"charges": "+1/0", "above_valence_band_eV": 3.37, "below_conduction_band_eV": 4.73}, {"charges": "0/-1", "above_valence_band_eV": 4.32, "below_conduction_band_eV": 3.77}], "formation_energy_with_fermi_level_at_valence_band_top_eV": {"+1": -2.67, "0": 0.7, "-1": 5.02}, "formation_energy_with_fermi_level_in_mid_gap_eV": 0.7, "growth_for_these_energies": {"favours_the_defect": "most", "chemical_potentials_from_elements_at_0_K_eV": {"Mn": -2.27, "Al": -5.36}, "in_equilibrium_with": ["solid Mn₃O₄", "solid Mn₅O₈ from the Materials Project"]}, "unpaired_electrons": {"+1": 3, "0": 4, "-1": 5}, "capture_of_a_carrier": {"charge_before": -1, "captures": "hole", "zero_phonon_line_eV": 4.32, "relaxation_energy_eV": 1.46, "mean_phonon_energy_meV": 73, "huang_rhys_factor": 20.2, "classical_barrier_to_nonradiative_capture_eV": 1.39, "emission_peak_if_radiative_eV": 2.86, "emission_width_at_300_K_eV": 0.82}}, "structure": {"cell": {"a": 4.759, "c": 12.995}, "sites": [["Al", "12c", 0, 0, 0.1481], ["O", "18e", 0.3064, 0, 0.25]], "relaxed_in": "r²SCAN", "starting_structure": "a measured one from the Crystallography Open Database"}, "ground_state": {"method": "r²SCAN", "program": "our DFT code", "energy_above_hull_meV_per_atom": 0, "magnetic_order": "none"}, "notes_on_the_results": {"notes": ["Aligned by the mean electrostatic potential, HSE06's valence-band top lies 0.89 eV below r²SCAN's, and its conduction-band bottom 0.05 eV above r²SCAN's, whose gap is 7.16 eV with the supercell's settings. Unless it is said below, a deep level stays put while those edges move, so its depth changes by that edge's shift.", "The formation energies and levels are from single points in our DFT code with r²SCAN, at the same k-point, on the structures that VASP relaxed: the perfect cell's and the defect's at charges of +4, +1, 0, −1 and −2. The elements' energies are our DFT code's too, as the chemical potentials are. The structures, the spins, the orbitals that decide which states count, the changes in the larger supercell and the relaxation that follows a capture are VASP's. So are r²SCAN's own gap and band edges above, and the energy by which the perfect crystal traps a carrier, which therefore compares only roughly with the energies here. Any other structure's energy is VASP's, plus the two codes' difference at the nearest of those charges.", "With r²SCAN, VASP also relaxed the states that are stable or nearly so in a larger supercell, of 190 atoms whose images lie 12.7 Å apart, and corrected them likewise. That changed their energies by −0.02 eV at +1, −0.01 eV at 0 and −0.06 eV at −1. The results include those changes, while the structures, the relaxation that follows a capture and any other state's energy are the first cell's. Counting from the valence-band top, the first cell alone gave (+1/0) at 3.36 eV; (0/−1) at 4.37 eV.", "At a charge of +1, with three unpaired electrons and 95% of the atoms' spin on one Mn, it has 6 O at 1.86 to 1.94 Å, where Al had 6 O at 1.86 to 1.97 Å. At a charge of 0, with four unpaired electrons and 94% of the atoms' spin on one Mn, it has 6 O at 1.89 to 2.13 Å, where Al had 6 O at 1.86 to 1.97 Å. At a charge of −1, with five unpaired electrons and 94% of the atoms' spin on one Mn, it has 6 O at 1.98 to 2.22 Å, where Al had 6 O at 1.86 to 1.97 Å.", "At a charge of −1 the defect can capture a hole from the valence-band top, which frees 4.32 eV. The atoms then move, by 1.8 amu^½ Å in mass-weighted distance, and give 1.46 eV to phonons, so the emission peaks at 2.86 eV. Of that relaxation, 0.50 eV is the correction for the cell's size, mostly for the ions' polarisation beyond it. The motion and its forces are only those within the cell. By the forces that set off that motion, the phonons' mean energy is 73 meV, and so the Huang–Rhys factor is 20. That makes the band 0.77 eV wide at half its height in the cold, and 0.82 eV at 300 K. The two states' parabolas cross 1.4 eV up, which is the classical barrier to capture without light. Any error in HSE06's gap passes into these energies. Stiff modes rule the phonons' mean energy, so the Huang–Rhys factor is a lower bound. This isn't the light of a transition within Mn's own d or f shells, which wasn't calculated. The hole is taken from its band's edge, though by this method it first traps itself in this crystal, by 0.81 eV, which would lower the zero-phonon line by as much. In our tests in GaN, this method's emission peaks were 0.15 to 0.9 eV too low.", "Where Mn has a partly filled d or f shell, its levels are less sure, since r²SCAN misplaces such a shell. At a charge of +4 a state with four unpaired electrons lay lowest in PBEsol, but had some of its charge in a band. So the one that was kept, with no unpaired electrons, may be an excited state, and that charge more stable than it seems.", "With the Fermi level at the valence-band top, the formation energy is −1.43 eV at a charge of +4 and 14.57 eV at −2. By these runs those charges are never stable, and in a larger cell the defect may not keep them.", "O₂ is taken as no richer than at 1000 K and 1 bar, and all else is at 0 K. With the Fermi level less than 2.67 eV above the valence-band top, or less than 3.07 eV below the conduction-band bottom, its energy is below zero, so it would form until it had pushed the Fermi level back.", "Only the nearest neighbours are listed, so longer bonds may be left out. HSE06 often makes so wide a gap too narrow, by a few tenths of an eV or, in the widest, by over 2 eV, so levels may lie further from one edge or both than is given, and one just inside the true gap may be missed. The edges' error also passes into the formation energies of charged states, and of those with a shallow or localised carrier.", "The functionals r²SCAN and HSE06 agree that this defect can turn positive (a donor level) or negative (an acceptor level), and that it is stable at a charge of +1, 0 and −1. A level counts here however deep it is, and needn't dope the crystal. Further charges may be stable in r²SCAN. The defect has no settled list of charges in DD-RSH-CAM. Of the levels that can be compared, (+1/0) differs most: r²SCAN and HSE06 put it 42% and 33% of the way up their gaps, and differ by 9% of the gap. Levels that aren't settled in DD-RSH-CAM are left out of this comparison, and the functionals may differ more on those. These results aren't independent: each hybrid starts from r²SCAN's structures and spins and tries no other charge, and r²SCAN takes HSE06's band edges. The programs differ too, since r²SCAN's energies are our DFT code's and a hybrid's are VASP's, which can account for part of any disagreement. In r²SCAN, the two programs put this defect's levels up to 0.07 eV apart, or 0.9% of the gap."]}, "run_times": {"this_property": ["Our DFT code, r²SCAN single point, 7 runs: from 6 s (10 atoms, 100 k-points) to 62 s (80 atoms, 1 k-point, spin-polarised) on 4 vCPUs (Intel Xeon), summing to 4.6 min.", "Our DFT code, HSE06 single point with band energies (10 atoms, 4×4×4 k-mesh, bands at 1 k-point): 9 s on 16 vCPUs (AMD EPYC).", "Our DFT code, r²SCAN single point with band energies (10 atoms, 6×6×6 k-mesh, bands at 4 k-points): 5 s on 4 vCPUs (Intel Xeon).", "Our DFT code, r²SCAN DFPT Γ-point phonons, permittivity and Born charges with their ground state (10 atoms, 100 k-points, further k-points of its own for the field's response): 9 s on 16 vCPUs (AMD EPYC).", "pydefect, finite-size charge corrections, 46 runs: 1 to 3 s each on 4 vCPUs, summing to 99 s.", "Its runs, timed or not, include those on the perfect crystal, and any on an element, but not those behind its hull of competing phases."]}}